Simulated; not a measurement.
{"material": "amorphous MgAl₂O₄", "defect": "H in place of O", "method": "These results are calculated by density functional theory, in the hybrid HSE06 unless a key names another functional. The film is modelled by 6 periodic cells, with no surface, which were chosen from 8 for a low energy and a wide gap. First the learned potential PET-MAD-S 1.6 quenched them from the melt at about 60 K/ps, with springs to keep hot anions from pairing. r²SCAN then aged each by keeping whichever of over 100 local disturbances lowered it, and r²SCAN+rVV10 relaxed it to zero stress. Plain r²SCAN then relaxed its atoms once more. Each site is a random O atom of a cell. The film only relaxes about the defect, and isn't melted or annealed with it, so an impurity that was there during growth may be bonded otherwise. Our plane-wave PAW DFT code relaxed each charge at fixed volume and spin, first in r²SCAN (500 eV) from distorted starts and from the neighbouring charges' structures, and then in HSE06 (450 eV) from the best of those, at the k-point (¼, ¼, ¼), with Γ too for the band edges. Spin–orbit coupling and zero-point motion are left out. Charged cells have Kumagai and Oba's correction, and vertical levels that of Gake et al., both in our own code, with the film's dielectric constants from perturbation theory in r²SCAN, at Γ in one to three of its cells.", "known_error": "In our tests, mostly on vacancies, H and main-group guests in oxides and nitrides, a site's thermodynamic level in HSE06 moved by 0.05 eV in VASP at the same structures (root mean square), by 0.2 in a cell four times as large, and by 0.2 with 60% more starts, which moved a mean of six sites by 0.1. Most hardly moved, and a few by 1 eV or more. Those starts moved HSE06's vertical levels by 0.4 eV, and formation energies in both HSE06 and r²SCAN by 0.2, apart from two sites in Si₃N₄. Where we compared them, HSE06's gaps of such cells lay from about 1.5 eV under measured ones (SiO₂ and AlN) to about 1 over (Nb₂O₅), so whether a level near an edge is in a real film's gap isn't settled.", "check_against_measurements": "In HSE06, eleven vertical levels in amorphous oxides were 0.9 eV from measured absorption, photoemission and detrapping energies (root mean square), which misses our bar of 0.6, though an absorption also has the attraction that these leave out. The error in a change was 1.2 eV, against 2.1 for predicting none. HSE06's thermodynamic levels in two silicate glasses failed against redox potentials in melts: under 80% of pairs were in order, and changes were worse than predicting none. A melt compensates each charge and these cells don't, and the errors follow the defect's charge, by about 1 eV for each unit.", "definitions": "A level is the Fermi level at which two relaxed charges are equal in energy, whatever barrier lies between them. A vertical level keeps the atoms of its first charge, and has no attraction between electron and hole. Each method's edges are its own highest filled and lowest empty levels of the same cell with nothing added. They can be tail states, and they and the film's own traps can lie on the miscoordinated atoms that a fast quench leaves. U is the level at which a charge gains an electron less that at which it loses one. It is given only at sites where every carrier is on or beside the defect, so its mean needn't be the difference of the mean levels. A carrier counts as spread if under about half of it lies in a sphere of 15 atoms' volume. So small a cell can't hold a shallow, hydrogen-like state. A state with no unpaired electron is spin-restricted. Each method has its own state of each charge, which is the lowest that it found, except that one with a spread carrier has to be 0.7 eV lower to count, and one with a carrier trapped elsewhere 0.5 eV. Charges that weren't tried can be lower, as the film itself can trap further carriers. A bond is any contact within 0.45 Å of the covalent radii's sum that no third atom bridges at over 80°. Formation energies have the Fermi level at the method's own valence edge, and exchange atoms with H₂ molecules and O₂ molecules. They leave out what the glass itself gained, where undoing the defect shows a gain. An atom's spin or share is that in its Voronoi cell.", "charges_tried": ["+1", "0", "−1"], "site": "1 of 6", "place_angstrom": [3.54, 2.92, 1.36], "bonds_of_the_O_that_was_there_in_r2scan": "Al at 1.75, Al at 1.77, Mg at 1.99 Å", "the_host_cells_atoms_by_number_of_bonds_in_r2scan": {"Al": {"4": 15, "5": 14, "6": 1}, "Mg": {"4": 8, "5": 6, "6": 1}, "O": {"2": 1, "3": 34, "4": 25}}, "structure_before_relaxing_made_from_the_r2scan_host": {"lattice_angstrom": [[10.447, 0.019, -0.04], [0.021, 10.266, 0.181], [-0.04, 0.179, 10.483]], "positions_angstrom": {"Al1": [1.26, 9.81, 3.85], "Al2": [0.5, 5.47, 6.06], "Al3": [0.88, 9.59, 0.73], "Al4": [9.5, 1.02, 5.87], "Al5": [7.28, 7.59, 9.92], "Al6": [8.82, 6.41, 8.09], "Al7": [5.81, 3.59, 3.94], "Al8": [3.01, 1.25, 1.59], "Al9": [2.69, 9.31, 6.82], "Al10": [2.61, 4.46, 4.42], "Al11": [8.78, 2.96, 1.05], "Al12": [8.59, 1.31, 3.38], "Al13": [6.08, 1.05, 8.55], "Al14": [-0.02, 8.35, 6.32], "Al15": [10.11, 1.51, 8.99], "Al16": [6.67, 5.59, 6.21], "Al17": [2.53, 4.34, 1.5], "Al18": [4.44, 6.99, 9.82], "Al19": [10.18, 4.74, 2.85], "Al20": [4.85, 5.85, 2.76], "Al21": [2.59, 7.57, 1.63], "Al22": [6.97, 7.8, 2.28], "Al23": [10.04, 7.88, 3.13], "Al24": [8.16, 9.79, 7.99], "Al25": [4.93, 3.29, 6.98], "Al26": [8.31, 9.95, 0.69], "Al27": [6.52, 5.01, 0.51], "Al28": [3.02, 1.26, 8.93], "Al29": [1.56, 2.87, 6.96], "Al30": [5.95, 0.3, 2.87], "Mg31": [8.68, 3.75, 5.47], "Mg32": [3.55, 6.3, 6.71], "Mg33": [9.9, 6.55, 0.6], "Mg34": [7.75, 8.5, 5.01], "Mg35": [5.0, 9.57, 0.45], "Mg36": [0.29, 4.43, 9.39], "Mg37": [1.4, 7.34, 9.02], "Mg38": [5.56, 8.5, 7.25], "Mg39": [3.33, 4.59, 9.17], "Mg40": [4.09, 8.54, 4.29], "Mg41": [5.49, 2.54, 1.22], "Mg42": [0.75, 2.35, 4.04], "Mg43": [7.63, 3.83, 8.84], "Mg44": [6.4, 1.0, 5.35], "Mg45": [3.48, 1.31, 4.71], "O46": [8.1, 4.94, 7.19], "O47": [8.33, 7.61, 3.38], "O48": [6.29, 2.11, 3.04], "O49": [1.29, 7.9, 0.38], "O50": [3.16, 6.56, 8.63], "O51": [5.9, 4.55, 2.19], "O52": [6.51, 10.25, 7.29], "O53": [3.9, 7.97, 0.52], "O54": [0.26, 6.43, 2.46], "O55": [2.41, 2.96, 5.32], "O56": [3.41, 2.98, 7.92], "O57": [8.26, 8.09, 8.47], "O58": [1.31, 1.8, 8.44], "O59": [5.7, 8.05, 9.17], "O60": [10.15, 0.65, 4.17], "O61": [8.13, 1.91, 5.16], "O62": [8.53, 8.11, 0.65], "O63": [0.98, 4.48, 7.48], "O64": [10.07, 4.85, 4.65], "O65": [2.24, 0.46, 0.18], "O66": [4.96, 10.26, 4.51], "O67": [8.47, 1.17, 1.51], "O68": [6.98, 4.56, 4.82], "O69": [6.47, 6.74, 0.97], "O70": [3.47, 0.06, 7.75], "O71": [7.61, 5.84, 9.54], "O72": [6.65, 9.45, 1.67], "O73": [9.95, 10.44, 10.28], "O74": [6.72, 7.32, 6.18], "O75": [9.02, 9.45, 6.33], "O76": [9.4, 4.67, 1.2], "O77": [1.54, 4.07, 2.99], "O78": [4.29, 4.69, 4.03], "O79": [7.11, 3.31, 0.3], "O80": [9.12, 1.01, 7.67], "O81": [9.45, 2.94, 2.91], "O82": [1.84, 4.65, 10.42], "O83": [4.72, 1.17, 9.65], "O84": [0.08, 2.43, 6.05], "O85": [3.9, 8.13, 6.25], "O86": [7.34, 0.18, 9.45], "O87": [1.24, 8.59, 7.5], "O88": [9.44, 2.98, 9.72], "O89": [2.2, 10.16, 5.4], "O90": [4.61, 0.6, 1.73], "O91": [6.28, 2.67, 7.94], "O92": [7.46, 10.18, 4.02], "O93": [10.21, 6.29, 9.2], "O94": [5.47, 7.4, 3.31], "O95": [2.14, 5.79, 5.45], "O96": [2.59, 8.63, 3.02], "O97": [5.09, 2.52, 5.4], "O98": [3.23, 5.92, 1.98], "O99": [0.41, 8.31, 4.65], "O100": [2.06, 1.15, 3.04], "O101": [4.9, 5.28, 10.12], "O102": [0.18, 9.35, 2.34], "O103": [5.09, 5.05, 6.88], "O104": [9.89, 6.76, 6.63], "H105": [3.54, 2.92, 1.36]}}, "gap_in_hse06_ev": 5.34, "gap_in_r2scan_ev": 4.27, "levels": [{"charges": "+1/0", "above_valence_edge_in_hse06_ev": 5.35, "below_conduction_edge_in_hse06_ev": -0.01, "above_valence_edge_in_r2scan_ev": 4.44, "notes_on_hse06": ["Here it lies above the conduction edge, so charge 0 is at best metastable.", "Here the spin changes on the atoms beside the H, and hardly on the H itself."]}, {"charges": "0/−1", "above_valence_edge_in_hse06_ev": 3.7, "below_conduction_edge_in_hse06_ev": 1.64, "above_valence_edge_in_r2scan_ev": 2.94, "notes_on_hse06": ["Here the spin changes on the atoms beside the H, and hardly on the H itself."]}, {"charges": "+1/−1", "above_valence_edge_in_hse06_ev": 4.52, "below_conduction_edge_in_hse06_ev": 0.82, "above_valence_edge_in_r2scan_ev": 3.69}], "vertical_levels": [{"from_charge": "0", "to_charge": "+1", "above_valence_edge_in_hse06_ev": 2.59, "below_conduction_edge_in_hse06_ev": 2.75}, {"from_charge": "−1", "to_charge": "0", "above_valence_edge_in_hse06_ev": 1.68, "below_conduction_edge_in_hse06_ev": 3.66}], "u_by_charge_in_hse06_ev": {"0": -1.65}, "states_in_hse06": [{"charge": "+1", "unpaired_electrons": 0, "lowest_of_the_charges_tried_at_fermi_levels": "below 4.52 eV", "formation_energy_in_hse06_ev": 1.5, "formation_energy_in_r2scan_ev": 2.58, "correction_included_in_hse06_ev": 0.13, "bonds_of_the_added_H": "Al at 1.62, Mg at 1.94 Å", "unpaired_electrons_tried_in_either_method": [0], "starts": {"HSE06": 1, "r²SCAN": 10}, "largest_force_ev_per_angstrom": 0.046, "relaxed_positions_of_atoms_that_moved_over_0.15_angstrom": {"Al1": [1.06, 9.95, 3.95], "Al8": [2.97, 0.34, 1.86], "Al21": [2.71, 7.62, 1.47], "Mg35": [5.16, 9.58, 0.33], "Mg36": [0.31, 4.37, 9.58], "O53": [3.98, 8.02, 0.38], "O54": [0.12, 6.4, 2.51], "O64": [10.17, 4.69, 4.69], "O65": [2.25, 0.24, 0.23], "O76": [9.7, 4.52, 1.06], "O82": [2.01, 4.35, 10.44], "O84": [0.13, 2.32, 6.16], "O96": [2.82, 8.89, 2.72], "H105": [3.75, 3.19, 1.69]}}, {"charge": "0", "unpaired_electrons": 1, "carriers": "on or beside the defect", "formation_energy_in_hse06_ev": 6.85, "formation_energy_in_r2scan_ev": 7.02, "bonds_of_the_added_H": "Al at 1.64, Mg at 2.00 Å", "atoms_with_most_spin": [{"atom": "Al8", "spin": 0.41, "from_the_added_atom_angstrom": 2.2, "bonds": "O at 1.74, O at 1.77, O at 1.81 Å"}, {"atom": "H105", "spin": 0.13}], "other_minima": [{"uncorrected_energy_over_this_in_hse06_ev": 0.1, "unpaired_electrons": 1}], "unpaired_electrons_tried_in_either_method": [1], "starts": {"HSE06": 2, "r²SCAN": 16}, "largest_force_ev_per_angstrom": 0.029, "relaxed_positions_of_atoms_that_moved_over_0.15_angstrom": {"Al8": [2.83, 1.36, 1.49], "Mg35": [4.76, 9.7, 0.57], "Mg36": [0.3, 4.4, 9.57], "Mg41": [5.58, 2.69, 1.35], "O54": [0.07, 6.41, 2.5], "O65": [2.32, 0.23, 0.17], "O72": [6.47, 9.54, 1.66], "O76": [9.7, 4.53, 1.08], "O82": [1.99, 4.58, 10.43], "O90": [4.54, 0.97, 1.72], "H105": [3.79, 3.33, 1.98]}}, {"charge": "−1", "unpaired_electrons": 0, "carriers": "on or beside the defect", "lowest_of_the_charges_tried_at_fermi_levels": "above 4.52 eV", "formation_energy_in_hse06_ev": 10.55, "formation_energy_in_r2scan_ev": 9.96, "correction_included_in_hse06_ev": 0.24, "bonds_of_the_added_H": "Al at 1.79, Mg at 2.03 Å", "shortest_new_or_shortened_unbridged_contacts_between_the_films_cations": ["Al8–Al17 at 2.70 Å"], "other_minima": [{"uncorrected_energy_over_this_in_hse06_ev": 0.3, "unpaired_electrons": 0}], "unpaired_electrons_tried_in_either_method": [0, 2], "starts": {"HSE06": 2, "r²SCAN": 29}, "largest_force_ev_per_angstrom": 0.024, "relaxed_positions_of_atoms_that_moved_over_0.15_angstrom": {"Al7": [5.62, 3.56, 4.05], "Al8": [2.96, 1.52, 1.55], "Al17": [2.6, 4.2, 1.48], "Mg35": [4.8, 9.67, 0.59], "Mg41": [5.54, 2.69, 1.46], "Mg45": [3.5, 1.42, 4.59], "O48": [6.53, 2.14, 3.13], "O51": [5.75, 4.57, 2.22], "O76": [9.64, 4.58, 1.1], "O78": [4.33, 5.01, 4.32], "O90": [4.62, 0.91, 1.73], "H105": [4.15, 2.85, 3.3]}}]}